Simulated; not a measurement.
{"material": "amorphous Si₆₂P₃₀Y₈ oxide", "nominal_atomic_percent": {"O": 67.85, "P": 9.65, "Si": 19.94, "Y": 2.57}, "how_its_cells_were_made": "The learned potential PET-MAD-S 1.6 cooled 6 melts of about 99 atoms (starting temperature 4100 to 4500 K) at 91 to 99 K/ps, with its pressure corrected to DFT's, to 45% of their starting temperature, and then to 300 K in a few ps. VASP, in r²SCAN+rVV10 without spin, then relaxed each glass's atoms and volume at 0 K. Springs kept the hot anions from pairing. So fast a quench leaves more disorder than a real glass has, and the composition may really crystallise or unmix.", "cell": "Number 2 of 6. One cell's values scatter about the glass's.", "atoms_in_the_cell": {"O": 67, "P": 9, "Si": 20, "Y": 3}, "structure": {"method": "A learned potential's quench, last relaxed in r²SCAN+rVV10 by our DFT code.", "cubic_cell_side_angstrom": 11.203, "positions_angstrom": {"O": [[0.38, 0.95, 0.48], [2.03, 4.58, 3.56], [4.66, 4.71, 3.41], [1.1, 6.97, 10.09], [7.29, 7.86, 11.1], [7.79, 8.07, 8.68], [10.04, 7.51, 0.02], [3.23, 1.27, 0.54], [2.07, 8.96, 7.86], [3.31, 10.17, 4.82], [5.45, 2.4, 0.91], [1.04, 8.21, 1.0], [8.85, 1.97, 7.47], [0.1, 5.58, 2.36], [6.98, 10.53, 9.79], [10.25, 0.43, 5.99], [1.29, 6.49, 7.45], [9.02, 2.46, 4.68], [3.75, 7.1, 7.52], [6.32, 6.63, 3.11], [7.7, 10.35, 5.34], [8.03, 7.23, 5.06], [8.93, 6.9, 2.65], [9.56, 9.74, 3.79], [6.25, 6.83, 6.83], [3.04, 3.05, 7.91], [6.12, 2.22, 4.02], [0.63, 10.95, 7.84], [0.05, 9.29, 10.07], [9.82, 5.1, 4.43], [6.21, 0.6, 7.73], [9.95, 1.42, 9.89], [10.87, 3.1, 6.0], [10.93, 7.47, 4.2], [2.32, 10.71, 9.68], [5.02, 9.43, 6.73], [10.62, 9.1, 6.23], [7.78, 5.81, 9.64], [6.75, 4.94, 5.05], [3.74, 3.34, 10.43], [9.41, 2.2, 1.05], [3.05, 11.16, 7.3], [1.46, 4.52, 9.31], [3.64, 2.51, 4.39], [0.88, 9.77, 4.16], [1.44, 3.75, 1.2], [4.92, 0.61, 5.45], [5.19, 2.88, 6.29], [4.95, 4.85, 7.97], [2.73, 8.7, 2.7], [9.24, 10.29, 8.14], [5.61, 6.99, 9.38], [9.21, 3.81, 9.18], [1.69, 1.85, 9.84], [7.38, 1.97, 9.72], [7.3, 9.02, 3.22], [2.31, 7.87, 5.37], [9.38, 10.98, 0.51], [8.41, 5.37, 7.08], [3.5, 8.46, 0.3], [7.85, 0.22, 3.02], [10.37, 5.98, 8.71], [3.38, 4.67, 5.79], [2.03, 10.46, 0.97], [7.24, 4.22, 2.53], [4.93, 1.18, 9.97], [0.0, 3.24, 3.26]], "P": [[0.2, 8.01, 10.87], [2.45, 8.99, 1.15], [7.11, 7.22, 9.77], [8.06, 10.23, 3.89], [2.03, 10.45, 8.21], [0.93, 4.24, 2.46], [10.07, 1.1, 0.25], [4.38, 2.08, 11.11], [5.03, 2.04, 4.99]], "Si": [[0.76, 5.92, 8.89], [10.23, 6.29, 3.38], [2.35, 7.59, 6.97], [6.26, 5.03, 3.47], [4.13, 10.57, 6.14], [1.88, 0.58, 11.01], [2.33, 9.08, 4.23], [10.42, 10.46, 7.11], [9.69, 1.92, 6.12], [7.41, 6.05, 6.01], [2.4, 3.2, 9.41], [10.25, 3.56, 4.54], [8.94, 5.27, 8.62], [5.13, 6.45, 7.91], [8.82, 2.27, 9.07], [10.75, 9.02, 4.61], [6.38, 0.73, 9.3], [4.1, 3.87, 7.02], [7.63, 7.45, 3.46], [3.42, 4.16, 4.25]], "Y": [[8.89, 9.42, 10.31], [7.37, 2.18, 2.11], [7.04, 9.85, 7.4]]}}, "density": {"method": "The volume that VASP's r²SCAN+rVV10 gave after the learned potential's quench.", "known_error": "It was 4% from the measured density (root mean square) in 45 oxide glasses and dense films.", "g_per_cm3": 2.57}, "thermal_conductivity": {"method": "Calculated by the harmonic theory of Allen and Feldman, in r²SCAN+rVV10 without spin, by our plane-wave PAW DFT code. That relaxed the cell's atoms again at its volume, to 0.003 eV/Å, and found its force constants by perturbation theory, at 500 eV and Γ. They were interpolated to 4×4×4 wavevectors, with the long-ranged forces of the Born charges. A mode's diffusivity sums its couplings to the others by the heat flux, and we gave that sum's delta function a Gaussian's standard deviation of 1.5 meV, which is four spacings of the lower half of the modes. The modes have Bose–Einstein statistics, and the structure is frozen at every temperature. Anharmonicity, the long free paths of sound waves, any electrons' heat and a film's interfaces are left out.", "known_error": "It usually reads low, and it failed its check on films. For about 55 bulk oxide glasses at room temperature, it gave a median 0.8 of the measured value, and 0.65 to 1.1 for eight in ten. About a quarter of those were measured as diffusivities, which we multiplied by our own heat capacities. For 19 oxide and nitride films the median was 0.8 too, but that range was 0.5 to 1.6, and it predicted the changes between one laboratory's films no better than assuming none. In–Zn and In–Ga–Zn oxides read 0.45 to 0.75, and no oxide of Hf or Zr could be checked. Other temperatures are nearly unchecked, and the cold values can be much lower still, as Si₃N₄'s was at 100 K.", "at_300_k_w_per_m_k": 0.67, "along_x_y_and_z_at_300_k_w_per_m_k": [0.766, 0.774, 0.47], "by_temperature_w_per_m_k": {"100 K": 0.352, "150 K": 0.473, "200 K": 0.558, "250 K": 0.621, "300 K": 0.67, "400 K": 0.74, "500 K": 0.787, "600 K": 0.818}}, "dielectric_response": {"method": "Perturbation theory in r²SCAN+rVV10 by our DFT code, on a shifted 2×2×2 mesh, with the ions' part from the harmonic modes at Γ. One soft mode can dominate that part in a cell.", "known_error": "These weren't themselves checked against measurements. In 356 oxide cells both constants were a median 2% above those of a method in VASP, whose static constant erred by about 25% against measured oxides. That one was 1.6 to 1.8 times too high for five of nine films with much La or Zr, and only 0.4 to 0.6 of the four highest measured constants, those of Nb₂O₅, SrTa₂O₆, LaLuO₃ and a bismuth borate.", "electronic_dielectric_constant": 2.31, "static_dielectric_constant": 4.59, "mean_born_charges_e": {"O": -1.6, "P": 3.52, "Si": 3.25, "Y": 3.56}}, "run_times": ["r²SCAN+rVV10 relaxation, perturbation theory with a field and Allen–Feldman sums in our DFT code (99 atoms): 390 s on 16 vCPUs (AMD EPYC)."]}